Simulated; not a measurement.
{"formula": "Sc2SnO2", "space_group": "I4/mmm", "property": "vacancy", "of": {"defect": "Sc vacancy", "charge": 0}, "method": {"name": "r²SCAN supercell, relaxed in a fixed cell", "program": "dft", "known_error": "In 25 pure metals the vacancy's energy was 0.3 eV from the measured one on average and up to 1.1 eV off; no alloy or metallic compound was checked, and of magnetic compounds only two oxides, whose O vacancies were 0.3 and 0.9 eV too high."}, "notes": ["It is in a supercell of 60 atoms that repeats every 10.1 Å.", "In the compound the chemical potential of Sc is at most its element's, and wherever it is lower, the vacancy costs less by as much.", "The values leave out spin–orbit coupling."], "caution": "Some of these results are doubtful; see the notes after them.", "values": {"formation_energy_with_its_atom_put_in_its_element_eV": 6.21, "the_same_with_no_atom_moved_eV": 8.15, "element_as": "hcp Sc (space group P6_3/mmc, ferromagnetic in r²SCAN, unlike the real metal; the moments lower that metal by about 40 meV per Sc atom)", "change_of_net_moment_muB": 0.0}, "structure": {"cell": {"a": 3.577, "c": 13.345}, "sites": [["Sc", "4e", 0, 0, 0.3259], ["Sn", "2a", 0, 0, 0], ["O", "4d", 0, 0.5, 0.25]], "relaxed_in": "r²SCAN", "starting_structure": "a calculated one from the Alexandria database"}, "ground_state": {"method": "r²SCAN", "program": "dft", "energy_above_hull_meV_per_atom": 82, "magnetic_order": "none"}, "notes_on_the_results": {"notes": ["The energy with no atom moved is rough, since it adds the gain by relaxing as found on the relaxation's coarser k-points.", "Relaxing moves the nearest atoms: 4 O by 0.06 to 0.22 Å outwards. The distances that shorten by 0.4 Å or more, to under 3.6 Å, are 4 Sn–Sn from 3.58 to 3.14 Å.", "The final run's finer k-points raised the vacancy's energy by 0.21 eV, which is included. The vacancy is set against the supercell relaxed without it, which lies 0.19 eV under the undistorted crystal. A learned potential (PET-OMat) gave DFT its first guess. It also pushed the atoms around this vacancy to look for other minima, and the lowest that it reached in that way led DFT to the form that counts. Such a search can miss a still lower one. Also relaxed: the same site from its first guess, 0.29 eV higher (its largest move is Sn's 0.42 Å and its shortest new contact is Sn–Sn at 3.12 Å). That comparison is only on the relaxation's coarser k-points."]}, "run_times": {"this_property": ["The learned potential PET-OMat, relaxations of a supercell with a vacancy (59 atoms, 1 defect position): 71 s on 16 vCPUs (AMD EPYC).", "r²SCAN relaxation in a fixed cell, 2 runs (3×3×3 k-mesh): 57 s (60 atoms, 5 steps) and 96 s (59 atoms, 6 steps) on 16 vCPUs (AMD EPYC).", "r²SCAN relaxation in a fixed cell, 2 runs (59 atoms, 3×3×3 k-mesh): 1.9 min (7 steps) and 5.5 min (6 steps) on 4 vCPUs.", "r²SCAN single point, 6 runs: from 48 s (59 atoms, 3×3×3 k-mesh, spin-polarised) to 4.0 min (60 atoms, 144 k-points) on 16 vCPUs, summing to 13 min.", "r²SCAN single point, 5 runs: from 10 s (5 atoms, 1,728 k-points) to 4.5 min (59 atoms, 3×3×3 k-mesh, spin-polarised) on 4 vCPUs, summing to 7.8 min.", "Together these used 5.5 vCPU-hours.", "Its runs, timed or not, include those on the perfect crystal, but not any shared ones behind its element's energy."]}}